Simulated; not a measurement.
{"formula": "Tl2Cu2CrSe4", "space_group": "C2/m", "property": "band gap", "method": {"name": "HSE06, without phonons or spin–orbit coupling", "program": "dft", "known_error": "In our tests HSE06 left no gap in two magnets that are measured to have one of about 1 eV or more."}, "notes": ["The calculation keeps the crystal's symmetry, so it could miss a gap that needs orbitals or charges to order, or atoms to pair.", "The remaining notes are on the crystal's structure and ground state.", "r²SCAN can give a metal moments that are too large, or that the real one lacks, and can choose the wrong order."], "caution": "The crystal's structure or ground state is in some doubt; see the notes after the results.", "values": {"band_gap_eV": 0.0}, "structure": {"cell": {"a": 14.482, "b": 3.82, "c": 7.709, "beta": 109.63}, "sites": [["Tl", "4i", 0.1312, 0, 0.559], ["Cu", "4i", 0.311, 0, 0.0129], ["Cr", "2a", 0, 0, 0], ["Se", "4i", 0.1894, 0, 0.1777], ["Se", "4i", 0.4816, 0, 0.2126]], "relaxed_in": "r²SCAN", "starting_structure": "a calculated one from the Alexandria database"}, "ground_state": {"method": "r²SCAN", "program": "dft", "energy_above_hull_meV_per_atom": 21, "band_gap_eV": 0.0, "band_gap_with_spin_orbit_eV": 0.0, "magnetic_order": "ferromagnetic", "kind_of_order_is_decided_in_this_method": false}, "notes_on_the_results": {"notes": ["Neither spin has a gap at the Fermi level in HSE06.", "The remaining notes are on the crystal's structure and ground state.", "The magnetic order is undecided, since the lowest states are too close to rank with confidence."]}, "run_times": {"this_property": ["HSE06 single point with band energies, 2 runs (9 atoms, 80 k-points, bands at 8 k-points, spin-polarised): 54 to 55 s each on 16 vCPUs (AMD EPYC).", "PBEsol+U single point, 6 runs (9 atoms, 16 k-points, spin-polarised): 5 to 8 s each on 4 vCPUs, summing to 35 s.", "PBEsol+U search for the lowest filling of the orbitals (9 atoms, 16 k-points, spin-polarised, light settings): 50 s on 4 vCPUs (AMD EPYC).", "Together these used 35 vCPU-minutes."]}}